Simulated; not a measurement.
{"formula": "RbAgAuCl6", "space_group": "P1", "property": "magnetic ground state among collinear orders", "method": {"name": "r²SCAN+rVV10", "program": "dft", "known_error": "On insulators without a U in our tests, it told rightly whether a magnet has a net moment or is an antiferromagnet in 124 of 135, missed measured ordered moments by 0.4 μB on average, and gave an order to 9 of 22 that really have none. Its competing phases and elements may have used any of our builds. Put on one zero, their energies agreed within 0.13 meV per atom in nine of ten, but about one magnetic run in fifty ended in another state."}, "notes": ["The moments are spins alone, and a site's is that within a sphere whose radius is about 0.4 of its atom's shortest bond.", "A label such as Cl2 counts that element's sites, in the structure's order.", "The values with spin–orbit coupling rest on a further run, with no atom moved and the spins started along c. All the others leave it out.", "Without a U, the gap in r²SCAN+rVV10 of a compound with moments on an open d shell can be several times too narrow."], "caution": "Some of these results are doubtful; see the notes after them.", "structure": {"cell": {"a": 6.629, "b": 5.717, "c": 7.536, "alpha": 79.25, "beta": 113.58, "gamma": 105.07}, "sites": [["Rb", "1a", 0, 0, 0], ["Ag", "1a", 0.6852, 0.1903, 0.3149], ["Au", "1a", 0.366, 0.1886, 0.6144], ["Cl", "1a", 0.0265, -0.0582, 0.5983], ["Cl", "1a", -0.0291, 0.4389, 0.2075], ["Cl", "1a", 0.3994, -0.0775, 0.4352], ["Cl", "1a", 0.3394, 0.4487, 0.7969], ["Cl", "1a", 0.5361, -0.0945, 0.0692], ["Cl", "1a", 0.7066, 0.4191, 0.6047]], "relaxed_in": "r²SCAN+rVV10", "starting_structure": "a calculated one from the Alexandria database"}, "values": {"magnetic_order": "antiferromagnetic", "kind_of_order_is_decided_in_this_method": true, "net_moment_μB_per_formula_unit": 0.0, "site_moments_μB": {"Ag": [0.35, -0.35], "Cl2": [0.14, -0.14], "Cl3": [0.09, -0.09], "Cl5": [0.2, -0.2], "Cl6": [0.05, -0.05]}, "with_spin_orbit": {"sizes_of_spin_moments_μB": {"Ag": 0.35, "Cl": {"from": 0.0, "to": 0.2}}}, "without_it_on_the_same_k_points": {"sizes_of_spin_moments_μB": {"Ag": 0.35, "Cl": {"from": 0.0, "to": 0.2}}}, "list_of_orders": [{"order": "the ground state's order (spins opposed in all of the Ag–Ag pairs at 5.72 Å, all at 6.63 Å and none at 7.54 Å)", "energy_meV_per_magnetic_atom": -1.6}, {"order": "spins opposed in all of the Ag–Ag pairs at 5.72 Å, none at 6.63 Å and none at 7.54 Å", "energy_meV_per_magnetic_atom": -1.5}, {"order": "spins opposed in none of the Ag–Ag pairs at 5.72 Å, all at 6.63 Å and all at 7.54 Å", "energy_meV_per_magnetic_atom": -1.2}, {"order": "spins opposed in none of the Ag–Ag pairs at 5.72 Å, none at 6.63 Å and all at 7.54 Å", "energy_meV_per_magnetic_atom": -1.1}, {"order": "parallel spins", "energy_meV_per_magnetic_atom": 0}]}, "ground_state": {"method": "r²SCAN+rVV10", "program": "dft", "energy_above_hull_meV_per_atom": 80}, "notes_on_the_results": {"notes": ["By their coarse meshes of k-points, the list's energies can be several meV off.", "The crystal's relaxation moved far from the starting structure.", "Spins are opposed in all of the Ag–Ag pairs at 5.72 Å and in all at 6.63 Å. The spins form alternating (1 −1 0) layers, 4.5 Å apart.", "This is the lowest state found from 13 collinear starts. The list's distances and energies, per Ag, are from rougher runs with fewer k-points, on the structure relaxed from parallel spins. With the full k-points, and relaxed only where that promised a gain, this state lies 1.5 meV per Ag below parallel spins. Relaxing this order promised next to no gain, so its structure is the one to which the parallel start relaxed. The list leaves out further states, from −0.6 up."]}}